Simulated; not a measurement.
{"formula": "CsV3O6(TeO3)2", "space_group": "P6_3", "property": "elastic stiffness", "method": {"name": "r²SCAN, from the stresses under strains of about 1% with the atoms relaxed, at 0 K", "program": "dft", "known_error": "In our tests of r²SCAN on semiconductors and insulators without moments, the bulk modulus was typically 6% from the measured one (167 crystals), and the shear modulus 4%, mostly too high (57)."}, "notes": ["The constants are the independent ones, in Voigt's notation, with x along a and y in the plane of a and b.", "The first three moduli are a polycrystal's, as Hill's means of Reuss's and Voigt's bounds, and they give the sound speeds and the Debye temperature. The hydrostatic bulk modulus is a single crystal's, in the limit of zero pressure. The minimum conductivity is Cahill's estimate of what vibrations alone would carry in the same solid fully disordered, at high temperature, and isn't the crystal's.", "An elastically stable crystal can still have unstable vibrations.", "The values leave out spin–orbit coupling.", "The remaining notes are on the crystal's structure and ground state.", "In a chromate or an alkali metal's vanadate, the gap in r²SCAN can be too wide, as four were by 15 to 23% in our tests."], "structure": {"cell": {"a": 7.199, "c": 11.6}, "sites": [["Cs", "2b", "1/3", "2/3", 0.0046], ["V", "6c", 0.1241, 0.3342, 0.6791], ["Te", "2a", 0, 0, 0.4135], ["Te", "2b", "1/3", "2/3", 0.4374], ["O", "6c", 0.0824, 0.5377, 0.6991], ["O", "6c", 0.1174, 0.8688, 0.1482], ["O", "6c", 0.1213, 0.8576, 0.8324], ["O", "6c", 0.1902, 0.7882, 0.5138]], "relaxed_in": "r²SCAN", "starting_structure": "a calculated one from the Materials Project"}, "values": {"bulk_modulus_GPa": 46.2, "shear_modulus_GPa": 26.4, "young_modulus_GPa": 66.6, "poisson_ratio": 0.26, "elastically_stable": true, "elastic_constants_GPa": {"C11": 93.8, "C12": 41.4, "C13": 25.8, "C33": 59.0, "C44": 28.0}, "density_g_per_cm3": 4.68, "hydrostatic_bulk_modulus_GPa": 44.3, "bulk_modulus_bounds_GPa": [44.3, 48.1], "shear_modulus_bounds_GPa": [26.2, 26.7], "universal_anisotropy_index": 0.18, "bulk_over_shear_modulus": 1.75, "young_moduli_along_x_y_z_GPa": [71.5, 71.5, 49.2], "linear_compressibilities_along_x_y_z_per_TPa": [5.0, 5.0, 12.6], "longitudinal_sound_speed_km_per_s": 4.17, "transverse_sound_speed_km_per_s": 2.38, "mean_sound_speed_km_per_s": 2.64, "debye_temperature_K": 323, "minimum_lattice_thermal_conductivity_W_per_m_K": 0.84}, "ground_state": {"method": "r²SCAN", "program": "dft", "energy_above_hull_meV_per_atom": 4, "magnetic_order": "none"}, "run_times": {"this_property": ["r²SCAN relaxation in a fixed cell for the elastic constants, 5 runs (36 atoms, 48 k-points): from 30 s (5 steps) to 3.5 min (7 steps) on 16 vCPUs, summing to 6.3 min."]}}